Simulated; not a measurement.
{"formula": "Ag2SbTe2Se", "space_group": "Cmc2_1", "property": "plasma frequency and Fermi velocity", "method": {"name": "r²SCAN+rVV10", "program": "The DFT code and BoltzTraP2 26.3.1", "known_error": "In our tests on 28 metals, its plasma frequencies missed the measured ones by 13% in the median and were mostly too high, most of all in the magnets Fe and FeSn, at 1.7 and 2.6 times the measured."}, "notes": ["BoltzTraP2 interpolated the bands from 276 irreducible k-points. The sums over the Fermi surface are at 300 K, without spin–orbit coupling. The plasma frequency is Drude's, unscreened. All electrons are taken to have one mean free path λ, which isn't calculated. Correlations that make electrons heavier are left out."], "caution": "The crystal's structure or ground state is in some doubt; see the notes after the results.", "structure": {"cell": {"a": 12.175, "b": 7.247, "c": 7.968}, "sites": [["Ag", "8b", 0.163, 0.2448, 0], ["Sb", "4a", 0, 0.2433, 0.5215], ["Te", "8b", 0.1691, 0.0964, 0.3161], ["Se", "4a", 0, 0.4376, 0.8851]], "relaxed_in": "r²SCAN+rVV10", "starting_structure": "a calculated one from the Alexandria database"}, "values": {"plasma_frequency_eV": 1.99, "rms_fermi_velocity_1e5_m_per_s": 2.77, "resistivity_times_mean_free_path_1e-16_ohm_m2": 36.9, "lowest_plasma_frequency_eV": 1.81, "highest_plasma_frequency_eV": 2.26, "resistivity_times_mean_free_path_along_best_axis_1e-16_ohm_m2": 32.3, "resistivity_times_mean_free_path_along_worst_axis_1e-16_ohm_m2": 42.6}, "ground_state": {"method": "r²SCAN+rVV10", "program": "dft", "energy_above_hull_meV_per_atom": 115, "magnetic_order": "none"}, "notes_on_the_results": {"notes": ["The plasma frequency is 2.26 eV along b, 1.88 along c and 1.81 along a, with a root mean square of 1.99. On their own k-mesh, these sums have 0.58 states per eV and atom at the Fermi level.", "The resistivity times λ is 32.3 × 10⁻¹⁶ Ω m² along b, 37.1 along c and 42.6 along a, with a harmonic mean of 36.9.", "The remaining notes are on the crystal's structure and ground state.", "The crystal's relaxation moved far from the starting structure."]}, "run_times": {"this_property": ["r²SCAN+rVV10 single point with band energies, 5 runs (12 atoms, 144 k-points): from 18 s (bands at 48 k-points) to 58 s (bands at 320 k-points) on 16 vCPUs (AMD EPYC), summing to 3.0 min.", "BoltzTraP2, band interpolation and Boltzmann transport, 3 runs (12 atoms, 5 bands): from 3 s (48 irreducible k-points) to 3 s (276 irreducible k-points) on 4 vCPUs (AMD EPYC), summing to 9 s.", "Together these used 49 vCPU-minutes."]}}